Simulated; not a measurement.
{"formula": "In2O(PO4)", "space_group": "P-1", "property": "point defect", "of": {"defect": "P vacancy"}, "method": {"name": "r²SCAN supercell at one k-point, searched from several starting structures in PBEsol, corrected for its size, and set against HSE06's band edges", "program": "VASP 6.6.1, with our DFT code for the band edges and the permittivity, and pydefect 0.10.1 for the correction", "known_error": "This sort of defect wasn't checked systematically, but donors' levels deeper than 0.1 eV were 0.4 eV from measured ones on average, and anion vacancies' 0.6 eV; formation energies were 0.5 eV off for Schottky and Frenkel pairs, nearly all in halides, and a like calculation of neutral oxygen vacancies was 0.8 eV off."}, "notes": ["Charges from +3 to −3 were calculated, in a supercell of 80 atoms whose images lie 10.5 Å apart. There, at one mean-value k-point, away from Γ, VASP relaxed 24 defect structures with PBEsol, and then, with r²SCAN, the best at each charge that the defect held. A relaxation stops, often at its first step in the second functional, once it is predicted to gain under 4 meV more in the first or 8 meV in the second, and that gain is counted. One that runs out of steps may have up to 50 meV left. The size correction (after Kumagai and Oba) uses a static permittivity of 11.3 to 13.2 by axis.", "O₂ is taken as no richer than at 1000 K and 1 bar, and all else is at 0 K.", "The remaining notes are on the crystal's structure and ground state.", "The gap in r²SCAN is typically 20 to 30% too narrow, by our tests."], "caution": "Some of these results are doubtful; see the notes after them.", "structure": {"cell": {"a": 5.259, "b": 6.368, "c": 6.832, "alpha": 107.64, "beta": 109.26, "gamma": 95.76}, "sites": [["In", "2i", 0.0693, 0.2878, 0.0127], ["In", "2i", 0.3332, 0.8689, 0.7297], ["P", "2i", 0.334, 0.3195, 0.6042], ["O", "2i", 0.1014, 0.3064, 0.3896], ["O", "2i", 0.2085, 0.1752, 0.7112], ["O", "2i", 0.2559, 0.9865, 0.0359], ["O", "2i", 0.4216, 0.7674, 0.4375], ["O", "2i", 0.4434, 0.5639, 0.7749]], "relaxed_in": "r²SCAN", "starting_structure": "a measured one from the Crystallography Open Database"}, "values": {"host_band_gap_eV": 3.35, "stable_charges": null, "transition_levels": [{"charges": "+2/+1", "above_valence_band_eV": 0.26, "below_conduction_band_eV": 3.09}, {"charges": "+1/0", "above_valence_band_eV": 1.13, "below_conduction_band_eV": 2.22}, {"charges": "0/-1", "above_valence_band_eV": null, "below_conduction_band_eV": null}, {"charges": "-1/-3", "above_valence_band_eV": null, "below_conduction_band_eV": null}], "formation_energy_with_fermi_level_at_valence_band_top_eV": {"+2": 5.84, "+1": 6.1, "0": 7.23, "-1": null, "-2": 12.07, "-3": 13.8}, "formation_energy_with_fermi_level_in_mid_gap_eV": 7.23, "growth_for_these_energies": {"favours_the_defect": "most", "chemical_potentials_from_elements_at_0_K_eV": {"P": -2.05}, "in_equilibrium_with": ["solid In₂O₃ from the Materials Project", "solid InPO₄ from the Materials Project"]}, "opposite_growth": {"chemical_potentials_from_elements_at_0_K_eV": {"P": -0.83}, "in_equilibrium_with": ["elemental In", "solid In₃(PO₄)₂ from the Materials Project"], "adds_to_formation_energy_eV": 1.22}, "unpaired_electrons": {"+2": 1, "+1": 0, "0": 1, "-1": 0, "-3": 0}, "capture_of_a_carrier": {"charge_before": -3, "captures": "hole", "zero_phonon_line_eV": 1.73, "relaxation_energy_eV": 0.67, "mean_phonon_energy_meV": 38, "huang_rhys_factor": 17.8, "classical_barrier_to_nonradiative_capture_eV": 0.42, "emission_peak_if_radiative_eV": 1.06, "emission_width_at_300_K_eV": 0.48}}, "ground_state": {"method": "r²SCAN", "program": "our DFT code", "energy_above_hull_meV_per_atom": 0, "magnetic_order": "none"}, "notes_on_the_results": {"notes": ["Aligned by the mean electrostatic potential, HSE06's valence-band top lies 0.39 eV below r²SCAN's, and its conduction-band bottom 0.21 eV above r²SCAN's, whose gap is 2.75 eV with the supercell's settings. Unless it is said below, a deep level stays put while those edges move, so its depth changes by that edge's shift.", "At a charge of +1, one O atom nearby moves 2.2 Å, and then has 2 In at 1.96 to 2.00 Å, while one other O atom moves 1.9 Å. At a charge of 0, with one unpaired electron and 60% of the atoms' spin on two In and one O, one O atom nearby moves 2.2 Å, and then has 2 In at 1.97 to 2.00 Å, while one other O atom moves 2.0 Å. At a charge of +2, with one unpaired electron and 78% of the atoms' spin on one O, one O atom nearby moves 2.2 Å, and then has 2 In at 1.96 to 1.99 Å, while one other O atom moves 2.0 Å. At a charge of −3, one O atom nearby moves 2.4 Å away from the site, and then has 2 In at 1.97 Å.", "At a charge of −3 the defect can capture a hole from the valence-band top, which frees 1.73 eV. The atoms then move, by 3.6 amu^½ Å in mass-weighted distance, and give 0.67 eV to phonons, so the emission peaks at 1.06 eV. Of that relaxation, 0.24 eV is the correction for the cell's size, mostly for the ions' polarisation beyond it. The motion and its forces are only those within the cell. By the forces that set off that motion, the phonons' mean energy is 38 meV, and so the Huang–Rhys factor is 18. That makes the band 0.38 eV wide at half its height in the cold, and 0.48 eV at 300 K. The two states' parabolas cross 0.42 eV up, which is the classical barrier to capture without light. Any error in HSE06's gap passes into these energies. This capture is at the level (−2/−3), 1.73 eV above the valence-band top and 1.61 eV below the conduction-band bottom. That isn't among the levels above, since the state at a charge of −2 misses being stable by 0.46 eV where it comes nearest. In that state, with one unpaired electron and 77% of the atoms' spin on one O, one O atom nearby moves 2.3 Å away from the site, and then has 2 In at 1.96 Å. Stiff modes rule the phonons' mean energy, so the Huang–Rhys factor is a lower bound. The hole is taken from its band's edge, though by this method it first traps itself in this crystal, by 0.92 eV, which would lower the zero-phonon line by as much. In our tests in GaN, this method's emission peaks were 0.15 to 0.9 eV too low.", "That near the valence-band top, and at so high a charge, (+2/+1) may not lie in the gap at all, given the error of the correction for the cell's size. Not every starting structure settled in the search for a distortion that traps an electron at a charge of +1, so a lower state at a charge of 0 may have been missed.", "These further numbers aren't settled. At a charge of 0 the search for a trapped electron found one that is bound by 2.45 eV, but its level reached the gap's other edge, where this method can't follow it.", "The closed shell at a charge of −1 came out unstable beside a stable open one, from whose structure it wasn't started. So a lower form or spin of it may have been missed, and its energy and levels aren't settled. A separate search, for the crystal's doping limits, found this defect lower, with a formation energy at the valence-band top of 19.66 eV at a charge of −5. So which charges are stable isn't settled, nor is any level or energy that this undercuts.", "These numbers aren't settled, and are only for information. The charges that came out stable are +2, +1, 0 and −3. With the Fermi level at the valence-band top, the formation energy came out at 10.73 eV at a charge of −1. Counted from the valence-band top, the runs put the level (0/−3) at 2.19 eV.", "With the Fermi level at the valence-band top, the formation energy is 7.14 eV at a charge of +3. By these runs that charge is never stable, and in a larger cell the defect may not keep it.", "The size correction reaches 1.8 eV, so the energy at a charge of −3 is less sure. The level (+2/+1) lies inside r²SCAN's own valence band, and would leave the gap if it moved with that edge to HSE06's. By this method, the last hole at a charge of +2 is bound hardly more deeply, if at all, than one that traps itself in the perfect crystal, which gains 0.92 eV with its self-interaction avoided. So it may belong or pass to the host, and that charge may not be stable. Its structure at a charge of −1 isn't described here, and may differ by bonds that are broken or made. Only the nearest neighbours are listed, so longer bonds may be left out. HSE06 often makes so wide a gap too narrow, by a few tenths of an eV or, in the widest, by over 2 eV, so levels may lie further from one edge or both than is given, and one just inside the true gap may be missed. The edges' error also passes into the formation energies of charged states, and of those with a shallow or localised carrier."]}, "run_times": {"this_property": ["Our DFT code, r²SCAN single point (16 atoms, 48 k-points): 12 s on 4 vCPUs (AMD EPYC).", "Our DFT code, HSE06 single point with band energies (16 atoms, 48 k-points, bands at 2 k-points): 2.2 min on 16 vCPUs (AMD EPYC).", "Our DFT code, r²SCAN single point with band energies (16 atoms, 120 k-points, bands at 4 k-points): 8 s on 16 vCPUs (AMD EPYC).", "Our DFT code, r²SCAN DFPT Γ-point phonons, permittivity and Born charges with their ground state (16 atoms, 80 k-points, further k-points of its own for the field's response): 50 s on 16 vCPUs (AMD EPYC).", "pydefect, finite-size charge corrections, 39 runs: 2 to 3 s each on 4 vCPUs, summing to 90 s.", "Its runs, timed or not, include those on the perfect crystal, and any on an element, but not those behind its hull of competing phases."]}}